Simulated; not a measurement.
{"series": "Ir(MeCp)* (MeCp is methylcyclopentadienyl, C6H7), on the clean faces of conductors", "what_changes": "the face", "about": "These values are gathered from the members' own records, and the series may have further members that aren't given here. A pair of members is compared in the methods that have both. The methods disagree on it if two put it in opposite orders, each by more than any stated margin, and it's otherwise too close to tell if one is within that margin. Signs are counted likewise. A percentage is null where the mean size is within the margin. Agreement between methods doesn't show that they're right.", "quantities": [{"quantity": "the energy of Ir(solid) + 6 CH4(g) → Ir(MeCp)* + 8.5 H2(g), in eV", "methods_and_checks": ["Plane-wave PAW DFT. rev-vdW-DF2 made the structures and vibrations, from starts that learned potentials proposed, and r²SCAN+rVV10, optB88-vdW and RPBE are single points on those structures. optB88-vdW is close kin to rev-vdW-DF2, so their agreement shows little, and RPBE has no dispersion, so it binds large fragments too weakly. A star marks what is adsorbed. Each fragment is alone in its cell on a clean face, where a film that grows is crowded and rough. Energies are electronic, with no zero-point energy unless they say so. Against 9 binding energies of H, O and small molecules on Ru, Rh and Ir, derived from measurements, the mean absolute error was 0.33 eV (29% of the mean size) in rev-vdW-DF2, 0.49 (43%) in r²SCAN+rVV10, 0.33 (29%) in optB88-vdW and 0.29 (25%) in RPBE. In rev-vdW-DF2, all of them were too strong. RPBE's error is mostly that of NH₃ and two alkanes, which it binds too weakly or not at all. In rev-vdW-DF2, 7 differences between them of over 0.2 eV (0.61 on average) were 25% off, and 100% had the right sign. So rev-vdW-DF2 missed our pass mark (0.2 eV and 25%, with differences under 50% off and 85% right in sign). Trends between faces are barely tested. No measured case had a halogen, a precursor or a large ligand, or was on Mo or a compound. In all 26 whole reactions that were checked against tabulated enthalpies (of metal halides, carbonyls and RuO₄), all four methods put the way from the gaseous precursor to the film too far uphill, by a mean 1.6 to 1.9 eV a molecule (47% to 57% of the mean size). Their spread doesn't show this error, and how it's shared among the steps is unknown."], "members": [{"member": "Ir(100)", "rev-vdW-DF2": 4.22, "r²SCAN+rVV10": 4.69, "optB88-vdW": 4.19, "RPBE": 5.71}, {"member": "Ir(111)", "rev-vdW-DF2": 5.25, "r²SCAN+rVV10": 5.79, "optB88-vdW": 5.2, "RPBE": 6.71}, {"member": "Ir(211)", "rev-vdW-DF2": 4.08, "r²SCAN+rVV10": 4.5, "optB88-vdW": 4.11, "RPBE": 5.89}], "agreement": {"margin": 0.05, "all methods but RPBE": {"on_each_member's_sign": {"agree": 3, "disagree": 0}, "on_each_pair's_order": {"agree": 3, "disagree": 0}}, "all methods": {"on_each_member's_sign": {"agree": 3, "disagree": 0}, "on_each_pair's_order": {"agree": 2, "disagree": 1}}, "r²SCAN+rVV10 against rev-vdW-DF2": {"on_each_member's_sign": {"agree": 3, "disagree": 0}, "on_each_pair's_order": {"agree": 3, "disagree": 0}, "mean_difference": 0.477, "mean_absolute_difference_as_percent_of_the_mean_size": 10.6, "mean_absolute_difference_in_changes_between_members_as_percent_of_their_mean_size": 10.3}, "optB88-vdW against rev-vdW-DF2": {"on_each_member's_sign": {"agree": 3, "disagree": 0}, "on_each_pair's_order": {"agree": 3, "disagree": 0}, "mean_difference": -0.0167, "mean_absolute_difference_as_percent_of_the_mean_size": 0.8, "mean_absolute_difference_in_changes_between_members_as_percent_of_their_mean_size": 6.8}, "RPBE against rev-vdW-DF2": {"on_each_member's_sign": {"agree": 3, "disagree": 0}, "on_each_pair's_order": {"agree": 2, "disagree": 1}, "mean_difference": 1.59, "mean_absolute_difference_as_percent_of_the_mean_size": 35.1, "mean_absolute_difference_in_changes_between_members_as_percent_of_their_mean_size": 29.9}}}]}